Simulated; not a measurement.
{"formula": "K4NaCd3F12", "space_group": "Im-3m", "property": "band gap", "method": {"name": "HSE06, without phonons or spin–orbit coupling", "program": "dft", "known_error": "In our tests HSE06 and r²SCAN disagreed on which magnets are half-metals, as on Co₂MnSi and Co₂FeSi, and we have no test of one spin's gap against measurement."}, "notes": ["HSE06 exaggerates a metal's splitting of the spins, and can make a half-metal of one that really has no such gap, or no moments.", "The calculation keeps the crystal's symmetry, so it could miss a gap that needs orbitals or charges to order, or atoms to pair.", "The remaining notes are on the crystal's structure and ground state.", "Without a U, r²SCAN can turn an insulating oxide or halide with moments into a metal.", "r²SCAN can give a metal moments that are too large, or that the real one lacks, and can choose the wrong order."], "caution": "The crystal's structure or ground state is in some doubt; see the notes after the results.", "values": {"band_gap_eV": 0.0, "gap_of_one_spin_eV": 6.24}, "structure": {"cell": {"a": 8.685}, "sites": [["K", "8c", 0.25, 0.25, 0.25], ["Na", "2a", 0, 0, 0], ["Cd", "6b", 0, 0.5, 0.5], ["F", "12d", 0.25, 0, 0.5], ["F", "12e", 0.2561, 0, 0]], "relaxed_in": "r²SCAN", "starting_structure": "a calculated one from the Alexandria database"}, "ground_state": {"method": "r²SCAN", "program": "dft", "energy_above_hull_meV_per_atom": 20, "band_gap_eV": 0.0, "magnetic_order": "ferromagnetic"}, "notes_on_the_results": {"notes": ["It is a half-metal in HSE06: the majority spin has a gap of 6.24 eV, with the Fermi level about 0.4 eV above the gap's lower edge.", "In r²SCAN it is a half-metal too.", "The remaining notes are on the crystal's structure and ground state.", "The ground state's Fermi level lies about 0.1 eV below a gap of about 4.7 eV, with 1 hole between them for every 20 atoms. A functional without exact exchange, or a high symmetry, can spread out a carrier that the real crystal traps."]}, "run_times": {"this_property": ["HSE06 single point with band energies (20 atoms, 4×4×4 k-mesh, bands at 2 k-points, spin-polarised): 2.6 min on 16 vCPUs (Intel Xeon)."]}}